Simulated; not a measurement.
{"formula": "CaSi2B2O8", "space_group": "Pnma", "property": "the electronic and static permittivities, Born charges and optical vibrations at Γ", "method": {"name": "the dielectric response, starting from the crystal as relaxed in PBEsol", "program": "our DFT code", "run_in": "PBEsol", "as_run": ["Our DFT code calculated the response to a field and the vibrations at Γ by perturbation theory in PBEsol, for the relaxed crystal."], "by_quantity": ["birefringence: PBEsol, of the electrons alone, at long wavelengths; in size", "refractive index: PBEsol, of the electrons alone, at long wavelengths"], "in_general": "Perturbation theory gives the electronic permittivity and, except in most magnets, the Born charges. Where it can't take the ground state's functional, another stands in. Harmonic vibrations give the ions' part. Against measurements, r²SCAN's electronic permittivity was typically 5% off (HSE06's 2%), at worst 31% high or 66% low, and the top frequency 3%. Across 120 crystals, r²SCAN's static permittivity was typically 4% off below 20, and 21% above. Our DFT code gives the electrons' response and force constants. A repeat uses VASP. Our own scripts take slopes where runs give only forces or Berry phases, impose symmetry and sum rules, find the modes, and apply Gonze and Lee's formulas."}, "notes": ["Our DFT code calculated the response to a field and the vibrations at Γ by perturbation theory in PBEsol, for the relaxed crystal."], "structure": {"cell": {"a": 8.048, "b": 7.73, "c": 8.771}, "sites": [["Ca", "4c", 0.1144, 0.25, 0.0763], ["Si", "8d", 0.0524, 0.055, 0.692], ["B", "8d", 0.2424, 0.0793, 0.4192], ["O", "4c", 0.318, 0.25, 0.4298], ["O", "4c", 0.4846, 0.25, 0.838], ["O", "8d", 0.1024, 0.0798, 0.3126], ["O", "8d", 0.1255, 0.0428, 0.8656], ["O", "8d", 0.193, 0.0015, 0.5671]], "relaxed_in": "PBEsol", "starting_structure": "a measured one from the Crystallography Open Database"}, "values": {"electronic_permittivity": 2.87, "static_permittivity": 7.5, "refractive_index": 1.694, "birefringence": 0.005, "lowest_optical_vibration_at_Γ_in_cm⁻¹": 98, "highest_vibration_at_Γ_without_the_longitudinal_shift_in_cm⁻¹": 1152, "highest_vibration_at_Γ_with_the_longitudinal_shift_in_cm⁻¹": 1187}, "notes_on_the_results": {"notes": ["Electronic permittivity ε∞, with the ions held: 2.86 along a, 2.87 along b and 2.88 along c, with a mean of 2.87. Well below the gap and above the vibrations, the mean gives a refractive index of 1.694, and the birefringence is 0.005.", "Born charges in e, as means over directions, with their range over an element's sites: Ca +2.53, Si +3.23, B +2.52, O −1.77 to −1.70.", "Static permittivity, with the ions free and the cell held: 7.37 along a, 7.87 along b and 7.29 along c, with a mean of 7.51. Of the 4.64 that the ions add to the mean, 0.77 comes from the vibration at 185 cm⁻¹ (kinetic energy 77% Ca and 14% O), 0.50 from that at 195 cm⁻¹ (71% Ca and 23% O) and 0.44 from that at 201 cm⁻¹ (77% Ca and 17% O). The lowest vibration that adds 0.1 or more is at 98 cm⁻¹ (73% O and 16% Si), and adds 0.22. The polar vibrations' mean frequency, weighted by what each adds and taken over inverse squares, is 218 cm⁻¹.", "Optical vibrations at Γ, without the longitudinal shift, run from 98 to 1152 cm⁻¹, and number 153. The lowest one's kinetic energy is 73% O and 16% Si, and the highest one's 49% O and 44% B. With the field that a long polar wave brings, the highest frequency in any direction is 1187 cm⁻¹, and that vibration's kinetic energy is 57% O, 22% B and 20% Si."]}, "run_times": {"this_calculation": ["Our DFT code, PBEsol DFPT Γ-point phonons, permittivity and Born charges with their ground state (52 atoms, 3×3×3 k-mesh, further k-points of its own for the field's response): 89 s on 16 vCPUs (AMD EPYC)."]}}